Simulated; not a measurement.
{"formula": "Ba3GeO", "space_group": "I4/mcm", "property": "infrared spectrum", "method": {"name": "r²SCAN+rVV10, from the harmonic vibrations at Γ and the Born charges, with the response to a field in r²SCAN", "program": "dft", "known_error": "In our tests of r²SCAN on 200 measured infrared and Raman lines of 41 crystals, half of the frequencies were within 1.6% and nine in ten within 7%, soft ones worst, but no intensity was compared with a measurement."}, "notes": ["Only a few kinds of bond are examined in naming a mode's motion, so it may also stretch others.", "The lines are at their harmonic, transverse frequencies, and a negative one is imaginary. Stability away from Γ wasn't calculated. Intensities are areas, averaged over directions and for a mole of the formula as it's written. A relative one has the largest as 100, and is null where symmetry forbids the line. Brackets give the direction of the field that is absorbed. Only the main shares of the kinetic energy are given."], "caution": "Some of these results are doubtful; see the notes after them.", "values": {"infrared_active_lines": 8, "strongest_line_cm-1": null}, "structure": {"cell": {"a": 7.524, "c": 10.747}, "sites": [["Ba", "4a", 0, 0, 0.25], ["Ba", "8h", 0.1987, 0.6987, 0], ["Ge", "4b", 0, 0.5, 0.25], ["O", "4c", 0, 0, 0]], "relaxed_in": "r²SCAN+rVV10", "starting_structure": "a calculated one from the Open Quantum Materials Database"}, "ground_state": {"method": "r²SCAN+rVV10", "program": "dft", "energy_above_hull_meV_per_atom": 9, "magnetic_order": "none"}, "notes_on_the_results": {"notes": ["In r²SCAN+rVV10 the least direct gap is only 0.17 eV, under our limit of 0.3 eV, below which the response to a field may not be converged. So the spectrum's numbers are only as calculated, and the instability is unsure too. None but the number of lines counts as a value.", "By symmetry, the optical modes are A1g + B1g + 2B2g + 3Eg, seen in Raman spectra alone; 3A2u + 5Eu, seen in infrared spectra alone; and A1u + 2A2g + B1u, seen in neither.", "The Born charges, as means over directions and each element's atoms, are 2.65 for Ba, −4.93 for Ge and −3.01 for O. A line's dipole needn't follow from the mean Born charges, since their principal values run from 2.06 to 3.25 for Ba.", "An imaginary frequency means that in r²SCAN+rVV10 the crystal would distort along that vibration. Moving the atoms along the vibration at 26i cm⁻¹ would lower the space group to C2/c or C2/m, or further, depending on how its components are combined.", "The remaining notes are on the crystal's structure and ground state.", "The crystal lies 9 meV per atom above another structure of this formula, one from the Materials Project in space group Pnma.", "In r²SCAN+rVV10, a gap as narrow as this crystal's is often half the real one, or less."]}, "run_times": {"this_property": ["r²SCAN+rVV10 finite-difference Γ-point phonons with their ground state (10 atoms, 5×5×5 k-mesh): 61 s on 16 vCPUs (AMD EPYC).", "r²SCAN DFPT permittivity and Born charges with their ground state (10 atoms, 5×5×5 k-mesh, 11×11×11 k-mesh for the density and further k-points of its own for the field's response): 78 s on 16 vCPUs (AMD EPYC).", "Together these used 37 vCPU-minutes."]}}